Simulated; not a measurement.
{"formula": "MnPt6Ga", "space_group": "P4/mmm", "property": "magnetic ground state among collinear orders", "method": {"name": "r²SCAN", "program": "dft", "known_error": "On metals of V to Ni other than oxides and halides in our tests, it told rightly whether a magnet has a net moment or is an antiferromagnet in 82 of 96, made strong magnets' net moments 14% too large on average, and gave moments to 13 of 22 that have no magnetic order. Its competing phases and elements may have used any of our builds. Put on one zero, their energies agreed within 0.13 meV per atom in nine of ten, but about one magnetic run in fifty ended in another state."}, "notes": ["The moments are spins alone, and a site's is that within a sphere whose radius is about 0.4 of its atom's shortest bond.", "A label such as Pt1 counts that element's sites, in the structure's order.", "The values with spin–orbit coupling rest on a further run, with no atom moved and the spins started along c. All the others leave it out.", "The polarisation is averaged over about 0.1 eV.", "Moments that are too large can reverse the polarisation's sign, as they do in iron.", "In our tests r²SCAN made most magnetic metals' net moments too large, a few by over half. A weak moment can be several times too large, and even a large one may not be real."], "caution": "Some of these results are doubtful; see the notes after them.", "structure": {"cell": {"a": 3.92, "c": 7.784}, "sites": [["Mn", "1a", 0, 0, 0], ["Pt", "1c", 0.5, 0.5, 0], ["Pt", "1d", 0.5, 0.5, 0.5], ["Pt", "4i", 0, 0.5, 0.2508], ["Ga", "1b", 0, 0, 0.5]], "relaxed_in": "r²SCAN", "starting_structure": "a calculated one from the Alexandria database"}, "values": {"magnetic_order": "ferromagnetic", "kind_of_order_is_decided_in_this_method": true, "net_moment_μB_per_formula_unit": 4.79, "magnetisation_T": 0.47, "site_moments_μB": {"Mn": 4.09, "Pt1": 0.17, "Pt2": 0.08, "Pt3": 0.13}, "spin_polarisation_at_fermi_level_percent": 19, "with_spin_orbit": {"sizes_of_spin_moments_μB": {"Mn": 4.07, "Pt": {"from": 0.04, "to": 0.15}}, "net_spin_moment_μB_per_formula_unit": 4.54}, "without_it_on_the_same_k_points": {"sizes_of_spin_moments_μB": {"Mn": 4.09, "Pt": {"from": 0.07, "to": 0.17}}, "net_spin_moment_μB_per_formula_unit": 4.73}, "list_of_orders": [{"order": "parallel spins", "energy_meV_per_magnetic_atom": 0}, {"order": "spins opposed in none of the Mn–Mn pairs at 3.92 Å and half at 7.78 Å", "energy_meV_per_magnetic_atom": 13.7}, {"order": "spins opposed in none of the Mn–Mn pairs at 3.92 Å and all at 7.78 Å", "energy_meV_per_magnetic_atom": 50}, {"order": "spins opposed in half of the Mn–Mn pairs at 3.92 Å and all at 7.78 Å", "energy_meV_per_magnetic_atom": 57}, {"order": "spins opposed in all of the Mn–Mn pairs at 3.92 Å and none at 7.78 Å", "energy_meV_per_magnetic_atom": 80}]}, "ground_state": {"method": "r²SCAN", "program": "dft", "energy_above_hull_meV_per_atom": 19}, "notes_on_the_results": {"notes": ["By their coarse meshes of k-points, the list's energies can be several meV off.", "This is the lowest state found from seven collinear starts. The list's distances and energies, per Mn, are from rougher runs with fewer k-points, on the structure relaxed from parallel spins. With the two compared states relaxed and with the full k-points, the best other state of short period (spins opposed in none of the pairs at 3.92 Å and all at 7.78 Å) lies 51 meV per Mn higher. An order that turns over less often, as with two layers up and two down, or unevenly, as with one spin in four, lies closer to parallel spins, at +22 meV per Mn with the full k-points, but isn't counted as the best other state. The list leaves out further states, from +66 up."]}}